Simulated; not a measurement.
{"formula": "TiV4Ru5", "space_group": "P4/mmm", "property": "plasma frequency and Fermi velocity", "method": {"name": "r²SCAN", "program": "The DFT code and BoltzTraP2 26.3.1", "known_error": "In our tests on 28 metals, its plasma frequencies missed the measured ones by 13% in the median and were mostly too high, most of all in the magnets Fe and FeSn, at 1.7 and 2.6 times the measured."}, "notes": ["BoltzTraP2 interpolated the bands from 17019 irreducible k-points. The sums over the Fermi surface are at 300 K, without spin–orbit coupling. The plasma frequency is Drude's, unscreened. All electrons are taken to have one mean free path λ, which isn't calculated. Correlations that make electrons heavier are left out.", "These are the figures of the magnetic order that is given, and can change much with that order.", "The remaining notes are on the crystal's structure and ground state.", "r²SCAN can give a metal moments that are too large, or that the real one lacks, and can choose the wrong order."], "caution": "The crystal's structure or ground state is in some doubt; see the notes after the results.", "structure": {"cell": {"a": 3.01, "c": 15.045}, "sites": [["Ti", "1a", 0, 0, 0], ["V", "2g", 0, 0, 0.2027], ["V", "2g", 0, 0, 0.4012], ["Ru", "1d", 0.5, 0.5, 0.5], ["Ru", "2h", 0.5, 0.5, 0.1023], ["Ru", "2h", 0.5, 0.5, 0.3018]], "relaxed_in": "r²SCAN", "starting_structure": "a calculated one from the Alexandria database"}, "values": {"plasma_frequency_eV": 4.66, "rms_fermi_velocity_1e5_m_per_s": 3.55, "resistivity_times_mean_free_path_1e-16_ohm_m2": 9.11, "lowest_plasma_frequency_eV": 3.92, "highest_plasma_frequency_eV": 4.98, "resistivity_times_mean_free_path_along_best_axis_1e-16_ohm_m2": 7.75, "resistivity_times_mean_free_path_along_worst_axis_1e-16_ohm_m2": 14.1, "spin_polarisation_of_current_percent": 9}, "ground_state": {"method": "r²SCAN", "program": "dft", "energy_above_hull_meV_per_atom": 27, "magnetic_order": "ferromagnetic", "kind_of_order_is_decided_in_this_method": false}, "notes_on_the_results": {"notes": ["The plasma frequency is 4.98 eV in the ab plane and 3.92 along c, with a root mean square of 4.66.", "The resistivity times λ is 7.75 × 10⁻¹⁶ Ω m² in the ab plane and 14.1 along c, with a harmonic mean of 9.11.", "The mean plasma frequency is 3.44 eV for the majority spin and 3.14 eV for the minority spin, which add in squares. In these sums the two spins have 0.76 and 0.14 states per eV and atom, with root-mean-square velocities of 2.85 and 6.03 × 10⁵ m/s. With one relaxation time, the current's spin polarisation is 9%, in favour of the majority spin.", "The remaining notes are on the crystal's structure and ground state.", "The magnetic order is undecided, since the lowest states are too close to rank with confidence."]}, "run_times": {"this_property": ["r²SCAN single point with band energies, 63 runs (10 atoms, 676 k-points, spin-polarised): from 15 s (bands at 70 k-points) to 47 s (bands at 501 k-points) on 16 vCPUs (AMD EPYC), summing to 31 min.", "BoltzTraP2, band interpolation and Boltzmann transport, 5 runs (10 atoms, 27 bands): from 10 s (70 irreducible k-points) to 64 s (2,480 irreducible k-points) on 4 vCPUs (AMD EPYC), summing to 2.0 min.", "BoltzTraP2, band interpolation and Boltzmann transport, 2 runs (10 atoms, 27 bands): 3.8 min (6,262 irreducible k-points) and 31 min (17,019 irreducible k-points) on 32 vCPUs.", "Together these used 27 vCPU-hours."]}}